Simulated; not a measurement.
{"formula": "LiGeTaO5", "space_group": "C2/c", "property": "dielectric response", "method": {"name": "r²SCAN perturbation theory, at 0 K", "program": "dft"}, "notes": ["The indices and the reflectance, at normal incidence, hold well below the gap and above the vibrations, and the polarisability is by Clausius and Mossotti's relation. A single permittivity is a mean over directions, and the single index and the reflectance follow from the mean electronic permittivity. The principal indices are listed lowest first, and the birefringence is their spread.", "Tensors have x along a and y in the plane of a and b, and a Born tensor is that of the atom at its site's listed position, with a row for each direction of the field. An element's sites are numbered in the structure's order.", "The listed frequencies are harmonic, at Γ and transverse, with each degenerate set given once, and a negative one is imaginary. Stability away from Γ wasn't calculated.", "The values leave out spin–orbit coupling.", "The remaining notes are on the crystal's structure and ground state.", "In a wide-gap oxide of Ti, V, Nb, Ta, Mo or W, the gap in r²SCAN is typically 0 to 15% below the measured edge of absorption, by our tests."], "caution": "Some of these results are doubtful; see the notes after them.", "values": {"static_permittivity": null, "electronic_permittivity": 3.69, "ionic_permittivity": null, "refractive_index": 1.92, "principal_refractive_indices": [1.882, 1.884, 1.997], "birefringence": 0.115, "reflectance_below_the_gap": 0.1, "electronic_polarisability_Å3_per_formula_unit": 11.3, "static_permittivity_tensor": null, "electronic_permittivity_tensor": [[3.66, 0, -0.19], [0, 3.54, 0], [-0.19, 0, 3.88]], "born_charges_e": [{"site": "Li", "mean": 1.14, "tensor": [[1.07, 0, -0.02], [0, 1.3, 0], [-0.03, 0, 1.06]]}, {"site": "Ge", "mean": 3.89, "tensor": [[3.96, 0, 0.36], [0, 4.13, 0], [0.39, 0, 3.56]]}, {"site": "Ta", "mean": 7.0, "tensor": [[7.03, 0.09, -0.84], [1.33, 5.93, 0.38], [-0.85, -0.28, 8.04]]}, {"site": "O1", "mean": -2.88, "tensor": [[-2.35, 0, 2.16], [0, -1.34, 0], [2.18, 0, -4.95]]}, {"site": "O2", "mean": -2.24, "tensor": [[-1.49, 0.66, 0.38], [0.5, -3.31, -0.67], [0.37, -1.08, -1.93]]}, {"site": "O3", "mean": -2.33, "tensor": [[-3.37, 0.42, -1.21], [0.74, -1.7, 0.38], [-1.21, 0.23, -1.93]]}], "infrared_active_frequencies_cm-1": [-134, 91, 127, 130, 187, 195, 218, 232, 257, 262, 272, 310, 316, 371, 385, 410, 440, 496, 533, 543, 710, 747, 751, 875], "permittivity_that_each_adds": null, "other_optical_frequencies_cm-1": [-97, 64, 152, 168, 200, 239, 297, 303, 334, 337, 373, 421, 456, 481, 497, 535, 724, 767, 792, 930, 966], "highest_polar_longitudinal_frequency_cm-1": 917}, "structure": {"cell": {"a": 7.599, "b": 8.104, "c": 7.492, "beta": 119.58}, "sites": [["Li", "4e", 0, 0.3078, 0.25], ["Ge", "4e", 0, 0.6388, 0.25], ["Ta", "4a", 0, 0, 0], ["O", "4e", 0, 0.0675, 0.25], ["O", "8f", -0.0013, 0.2381, 0.558], ["O", "8f", 0.1985, 0.4962, 0.3489]], "relaxed_in": "r²SCAN", "starting_structure": "a measured one from the Crystallography Open Database"}, "ground_state": {"method": "r²SCAN", "program": "dft", "energy_above_hull_meV_per_atom": 8, "magnetic_order": "none"}, "notes_on_the_results": {"notes": ["The static permittivity is too unsure to count as a result. A vibration at Γ is imaginary, at 134i cm⁻¹, so in r²SCAN the crystal would distort, unless zero-point motion or heat holds it. The ions' response holds only at a minimum. Moving the atoms along the vibration at 134i cm⁻¹ would lower the space group to Cc. From the electrons and the real vibrations alone, the static permittivity would be 10.7 along b, and from 16.0 to 35.0 in the plane of a and c, with a mean of 20.6. That leaves out a polar vibration that came out imaginary or at zero, so a real crystal's value may be far higher for a field along that vibration's dipole.", "The lowest optical vibration's kinetic energy is 70% Li, 13% O and 11% Ta, and the highest one's 96% O.", "By site, the lowest vibration's kinetic energy is 70% Li, 11% O2 and 11% Ta.", "The structure's symmetry forbids piezoelectricity."], "on_the_method": {"known_error": "In our tests against measurements, in r²SCAN, electronic permittivities under 5, in transition metals' compounds, were typically 10% off (4 crystals)."}}, "run_times": {"this_property": ["r²SCAN DFPT Γ-point phonons, permittivity and Born charges with their ground state (16 atoms, 45 k-points, further k-points of its own for the field's response): 64 s on 4 vCPUs (AMD EPYC 9R45)."]}}